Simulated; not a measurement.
{"formula": "Zn2SiO4", "space_group": "Pbca", "property": "dielectric response", "method": {"name": "r²SCAN perturbation theory, at 0 K", "program": "dft", "known_error": "In our tests against measurements, in r²SCAN, electronic permittivities of main-group and closed-shell compounds were typically 4% too high (65 crystals), and static ones under 20 were 4% off (85, mostly measured at room temperature)."}, "notes": ["The indices and the reflectance, at normal incidence, hold well below the gap and above the vibrations, and the polarisability is by Clausius and Mossotti's relation. A single permittivity is a mean over directions, and the single index and the reflectance follow from the mean electronic permittivity. The principal indices are listed lowest first, and the birefringence is their spread.", "Tensors have x along a and y in the plane of a and b, and a Born tensor is that of the atom at its site's listed position, with a row for each direction of the field. An element's sites are numbered in the structure's order.", "The listed frequencies are harmonic, at Γ and transverse, with each degenerate set given once. Stability away from Γ wasn't calculated.", "The remaining notes are on the crystal's structure and ground state.", "The measured crystal that matches it was made under high pressure, and may be only metastable at normal pressure.", "A real form can lie above another if it is made at high pressure or temperature. DFT can also misrank two forms, as r²SCAN puts rutile above anatase, and hcp Co above bcc.", "The gap in r²SCAN is typically 20 to 30% too narrow, by our tests."], "caution": "The crystal's structure or ground state is in some doubt; see the notes after the results.", "structure": {"cell": {"a": 6.108, "b": 10.905, "c": 9.678}, "sites": [["Zn", "8c", 0.0563, 0.1594, 0.185], ["Zn", "8c", 0.1539, 0.5634, 0.9193], ["Si", "8c", 0.1371, 0.6246, 0.6196], ["O", "8c", 0.0758, 0.1359, 0.9814], ["O", "8c", 0.0971, 0.5132, 0.7301], ["O", "8c", 0.1495, 0.0987, 0.5231], ["O", "8c", 0.1686, 0.7511, 0.2148]], "relaxed_in": "r²SCAN", "starting_structure": "a measured one from the Crystallography Open Database"}, "values": {"static_permittivity": 8.08, "electronic_permittivity": 3.19, "ionic_permittivity": 4.89, "refractive_index": 1.79, "principal_refractive_indices": [1.773, 1.789, 1.8], "birefringence": 0.027, "reflectance_below_the_gap": 0.08, "electronic_polarisability_Å3_per_formula_unit": 8.12, "static_permittivity_tensor": [[8.33, 0, 0], [0, 7.88, 0], [0, 0, 8.03]], "electronic_permittivity_tensor": [[3.24, 0, 0], [0, 3.14, 0], [0, 0, 3.2]], "born_charges_e": [{"site": "Zn1", "mean": 2.18, "tensor": [[2.03, 0, -0.12], [0.01, 2.36, 0.25], [-0.14, 0.15, 2.16]]}, {"site": "Zn2", "mean": 2.11, "tensor": [[2.35, 0.04, 0.07], [0.09, 1.8, -0.09], [0.12, -0.17, 2.17]]}, {"site": "Si", "mean": 3.12, "tensor": [[3.13, -0.07, 0.03], [0.01, 3.08, 0.2], [0.16, 0.07, 3.16]]}, {"site": "O1", "mean": -1.84, "tensor": [[-2.12, 0.09, -0.38], [0.14, -1.32, -0.14], [-0.32, -0.13, -2.06]]}, {"site": "O2", "mean": -1.83, "tensor": [[-1.3, -0.11, 0.02], [-0.15, -2.1, 0.23], [-0.07, 0.16, -2.09]]}, {"site": "O3", "mean": -1.84, "tensor": [[-2.28, -0.27, -0.32], [-0.25, -1.56, -0.33], [-0.23, -0.39, -1.68]]}, {"site": "O4", "mean": -1.91, "tensor": [[-1.81, 0.08, 0.22], [0.15, -2.26, 0.47], [0.17, 0.45, -1.66]]}], "infrared_active_frequencies_cm-1": [58, 72, 87, 94, 99, 113, 114, 119, 138, 143, 158, 160, 171, 173, 189, 194, 206, 226, 234, 241, 245, 249, 255, 275, 326, 327, 341, 352, 354, 361, 383, 401, 415, 417, 418, 453, 461, 461, 468, 524, 528, 561, 590, 597, 602, 613, 621, 623, 837, 843, 848, 871, 879, 900, 903, 903, 910, 929, 964, 973], "permittivity_that_each_adds": [0.04, 0.0, 0.0, 0.12, 0.03, 0.0, 0.06, 0.13, 0.08, 0.64, 0.0, 0.06, 0.02, 0.21, 0.07, 0.31, 0.01, 0.23, 0.18, 0.13, 0.51, 0.02, 0.3, 0.0, 0.0, 0.01, 0.17, 0.01, 0.14, 0.0, 0.18, 0.0, 0.03, 0.0, 0.03, 0.01, 0.0, 0.02, 0.01, 0.12, 0.01, 0.19, 0.08, 0.03, 0.05, 0.02, 0.0, 0.02, 0.01, 0.01, 0.05, 0.17, 0.0, 0.0, 0.06, 0.2, 0.0, 0.1, 0.0, 0.0], "other_optical_frequencies_cm-1": [68, 69, 80, 80, 81, 86, 100, 101, 102, 107, 107, 118, 124, 125, 127, 130, 136, 146, 149, 150, 151, 158, 166, 166, 168, 179, 180, 182, 183, 197, 199, 205, 208, 223, 226, 231, 238, 241, 241, 242, 263, 269, 275, 278, 289, 321, 326, 332, 336, 347, 347, 352, 352, 358, 367, 394, 411, 413, 424, 427, 445, 454, 455, 455, 462, 462, 467, 472, 476, 485, 521, 524, 539, 547, 555, 568, 575, 597, 601, 602, 611, 615, 621, 625, 633, 842, 845, 849, 850, 854, 870, 871, 872, 874, 900, 907, 913, 915, 919, 926, 931, 937, 969, 979, 980], "highest_polar_longitudinal_frequency_cm-1": 1005}, "measured": ["Measured on Zn2SiO4 (willemite): refractive index 1.691 (natural mineral).", "Measured on Zn2SiO4 (willemite, R-3): refractive index 1.69 (at 589 nm).", "Measured on Zn2SiO4 (willemite, R-3): size of the birefringence 0.03 (at 589 nm).", "Measured on Zn2SiO4 (phase not stated): size of the birefringence 0.009 (at 589 nm, biaxial form).", "Measured on Zn2SiO4 (willemite, R-3): static permittivity 6.6 (ceramic, microwave frequency).", "Measured on Zn2SiO4 (R-3): static permittivity 6.6 (polycrystal, millimetre-wave dielectric measurement).", "Measured on Zn2SiO4 (willemite, R-3): static permittivity 6.6 (ceramic, millimetre-wave frequency)."], "ground_state": {"method": "r²SCAN", "program": "dft", "energy_above_hull_meV_per_atom": 45, "magnetic_order": "none"}, "notes_on_the_results": {"notes": ["Of the 4.89 that the ions add to the mean permittivity, 0.64 comes from the vibration at 143 cm⁻¹ (kinetic energy 53% Zn and 42% O) and 0.51 from that at 245 cm⁻¹ (69% O and 28% Zn). The lowest vibration that adds 0.1 or more is at 94 cm⁻¹ (64% Zn, 26% O and 10% Si), and adds 0.12. The polar vibrations' mean frequency, weighted by what each adds and taken over inverse squares, is 204 cm⁻¹. That leaves out those under 94 cm⁻¹, which together add only 0.04.", "The lowest optical vibration's kinetic energy is 62% Zn, 28% O and 10% Si, and the highest one's 59% O and 41% Si.", "The structure's symmetry forbids piezoelectricity.", "The remaining notes are on the crystal's structure and ground state.", "The crystal lies 45 meV per atom above another structure of this formula, a measured one (COD 9007627) in space group R-3."]}, "run_times": {"this_property": ["r²SCAN DFPT Γ-point phonons, permittivity and Born charges with their ground state (56 atoms, 16 k-points, further k-points of its own for the field's response): 9 s on one H100 GPU."]}}